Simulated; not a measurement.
{"formula": "Sc12Pt6Bi", "space_group": "Im-3", "property": "optical response and colour of a metal", "method": {"name": "r²SCAN", "program": "dft", "known_error": "In our tests on 21 metals, its reflectance near 633 nm missed the measured one by 4 percentage points in the median, but by 19 to 28 in copper, TiN and AuAl₂, and in an earlier test by 38 in VN."}, "notes": ["The spectrum is that of independent particles, without local fields or spin–orbit coupling. The free electrons' damping isn't calculated, but taken as 0.1 eV. The transitions between bands are smeared by 0.1 eV, and their lifetimes, which would smooth peaks and dips, are left out.", "A reflectance is a flat surface's at normal incidence, and the colour is that of its mirror reflection in daylight. They and ε are means over polarisations. The film is free-standing and has that mean ε, and the sunlight is AM1.5G. The sphere is far smaller than the wavelength, and a value for a range is a mean over photon energy. The dip is the lowest clear local minimum from 390 to 750 nm, and its place is only rough.", "The lowest plasmon is taken as the first energy at which ε₁ rises through zero with an ε₂ under 2, or under 5 if that zero is sharp. The strongest peak of energy loss can lie far higher. Over 8 eV ε₁ often grazes zero, so the plasmon can be many eV wide, and another zero could have counted. Its energy hasn't been tested against measurement."], "values": {"unscreened_plasma_energy_of_free_electrons_eV": 1.63, "lowest_plasmon_eV": 12.68, "interband_onset_eV": null, "reflectance_percent": {"450 nm": 44, "550 nm": 49, "633 nm": 50, "650 nm": 52}, "permittivity_at_633_nm": {"ε1": 1.1, "ε2": 17}, "dip_in_reflectance": {"wavelength_nm": 550, "reflectance_percent": 48}, "interband_ε2": {"0.5 eV": 36, "0.75 eV": 44, "1 eV": 32, "1.25 eV": 29, "1.5 eV": 30, "2 eV": 17, "3 eV": 12, "5 eV": 9.1}, "colour_CIELAB": {"L*": 76, "a*": -3, "b*": 4, "C*": 5}, "sunlight_absorbed_by_an_opaque_piece_percent": 46, "daylight_through_a_10_nm_film_percent": 26, "absorption_of_a_small_sphere_in_water_um2_per_um3": {"400 to 700 nm": 17, "700 to 1350 nm": 4.7}, "mean_interband_ε2_from_800_to_2500_nm": 35}, "structure": {"cell": {"a": 9.347}, "sites": [["Sc", "24g", 0, 0.1836, 0.2961], ["Pt", "12e", 0.144, 0, 0.5], ["Bi", "2a", 0, 0, 0]], "relaxed_in": "r²SCAN", "starting_structure": "a guess, made by putting other elements into a known structure and scaling its cell"}, "ground_state": {"method": "r²SCAN", "program": "dft", "energy_above_hull_meV_per_atom": 142, "magnetic_order": "none"}, "notes_on_the_results": {"notes": ["The mean ε₁ first rises through zero at 0.23 eV, but with an ε₂ of 84 that is too damped to count as a plasmon. The lowest zero that is sharp, or has little loss, is the plasmon at 12.68 eV.", "The mean ε₂ of the transitions between bands is already over 1 at 0.3 eV, the lowest energy that is looked at, so no onset is given. A clear window, in which it stays under 1 just above the plasmon, is looked for only where the plasmon lies under 5 eV.", "The absorption of a small sphere of it in water has no strong, clear peak between 0.5 and 5 eV, but rises to 57 μm² per μm³ by 5 eV. The sphere's plasmon needs ε₁ near −3.5 and a small ε₂."]}, "run_times": {"this_property": ["r²SCAN single point with independent-particle optics (19 atoms, 6×6×6 k-mesh, 334 bands, k·p interpolation between the k-points): 5.8 min on 4 vCPUs (Intel Xeon)."]}}